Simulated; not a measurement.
{"step": "hfac* → CF3C(O)CC(CF3)O* + H*", "abbreviations": {"hfac": "hexafluoroacetylacetonate, C5HO2F6"}, "face": "θ-CuAl₂(101)", "about": "Part of a network of reactions for the thermal atomic layer deposition of CuAl2 on itself. The slab was cut from the crystal at rev-vdW-DF2's lattice (a = 6.044, c = 4.870 Å), and is 6.3 Å thick, with its lowest 42% of atoms held and Al and Cu outermost. In rev-vdW-DF2 its surface energy is 20% above that of the lowest face that was tried, (001), at chemical potentials midway between those of the film's equilibria with its two neighbouring solids. In rev-vdW-DF2's tests of this slab with Cl, CO and an adatom, a finer k-mesh than the energies' moved an energy of adsorption by up to 0.03 eV (2.5%), a wider cell (where the site was the same) by 0.01 eV (1.1%), and more held layers by 0.11 eV (10.4%), where the percentages are of those energies' mean size. By rev-vdW-DF2's static energies this ending would take up more Al even at the film's Al-poor limit, so a lone fragment here binds to a face that would probably be partly covered. The film is taken to be this form of the crystal, though it may grow in another, or be amorphous.", "method": "Plane-wave PAW DFT in our DFT code. rev-vdW-DF2 made the structures and vibrations, from starts that learned potentials proposed, and r²SCAN+rVV10, optB88-vdW and RPBE are single points on those structures. optB88-vdW is close kin to rev-vdW-DF2, so their agreement shows little, and RPBE has no dispersion, so it binds large fragments too weakly. A star marks what is adsorbed. Each fragment is alone in its cell on a clean face, where a film that grows is crowded and rough. Energies are electronic, with no zero-point energy unless they say so. The slab is Al64Cu32, with its lowest 40 atoms held, in a cell of 1.88 nm² by 25 Å, with a dipole correction. Its k-mesh is 2×2 shifted for structures and 2×2 shifted for energies, which are extrapolated from a Gaussian smearing of 0.2 eV. Each energy had a search for lower electronic states. rev-vdW-DF2's also tested for a magnet, and the other methods have spin only where it found one. Wavenumbers are with the slab held still, so by the reduced mass the stretch of a bond to one of its atoms is too low, by up to about half where that atom is much the lighter. Reactants and products are each at their lowest found, and apart, from runs that aren't among those timed here. Atoms count as bonded within 1.22 times the sum of their covalent radii plus 0.1 Å, and hollows of different stacking aren't told apart.", "search": "The learned potential PET-MAD began 18 scans and 40 guesses with the bonds half made, and refined the lowest, which it also tried at 24 other places. Another learned potential climbed from 32 copies of the lowest tops. DFT tried 2 of the lowest paths, and a lower one may exist. Moves between sites and conformers are taken to be faster than the step. One calculator jumped between all these structures, which is the likely cause of any warning on its trajectory's energy.", "known_errors": ["Against 15 barriers of small molecules on Ru, Rh, Ir and NiAl, derived from measurements (three are those of functionals that match molecular beams, one of them RPBE), the mean absolute error was 0.41 eV (46% of the mean size) in rev-vdW-DF2, 0.50 (55%) in r²SCAN+rVV10, 0.35 (39%) in optB88-vdW and 0.16 (18%) in RPBE. On average rev-vdW-DF2 put the 7 from the gas 0.56 eV (77%) too low, the 5 splittings on the surface 0.29 eV (31%) too low and the 3 recombinations 0.28 eV (22%) too high. In rev-vdW-DF2, 29 differences between them of over 0.2 eV (0.87 on average) were 58% off, and 86% had the right sign. So rev-vdW-DF2 missed our pass mark (0.2 eV and 25%, with differences under 50% off and 85% right in sign). RPBE met it. Trends between faces are barely tested. No measured case had a halogen, a precursor or a large ligand, or was on Mo or a silicide.", "A random 162 steps were searched again on PET-MAD alone, about three times as hard and from another seed. In rev-vdW-DF2 its top was over 0.1 eV lower (about 14% of a typical barrier) in 24, and that much higher in 11. Only 10 of the lower ones were converged saddles that lead to the products, and those were at most 0.5 eV lower.", "As a test of the program alone, VASP made r²SCAN+rVV10 single points on the same structures for 1099 steps of smaller fragments without spin. Its barriers differed from our DFT code's by a mean 0.004 eV (0.6% of their mean size), and by at most 0.03."], "outcome": "The top is a saddle that was converged on DFT's forces, with a negative curvature along its mode. DFT relaxations from its two sides gave the structures before and after it. Those could stop at 0.05 eV/Å, so either may be a shelf and no true minimum.", "top_above_the_reactants_eV": {"rev-vdW-DF2": 1.56, "r²SCAN+rVV10": 1.52, "optB88-vdW": 1.63, "RPBE": 1.61, "range": "0.11 eV, 7% of their mean size (0.11 eV without RPBE)"}, "reaction_energy_eV": {"rev-vdW-DF2": 0.4, "r²SCAN+rVV10": 0.22, "optB88-vdW": 0.38, "RPBE": 0.41, "range": "0.19 eV, 54% of their mean size (0.18 eV without RPBE)", "signs": "agree"}, "rates": {"about": "By transition-state theory, at kT/h over the highest in free energy of the top and the two sides, with no tunnelling, diffusion or count of equivalent paths. Where two fragments meet, a constant is per site, and is to be multiplied by both coverages. The adsorbate's atoms vibrate harmonically on a rigid slab, with imaginary modes and those under 50 cm⁻¹ raised to that, which understates the entropy of what is loosely bound.", "°C": [200, 300, 400], "forward": {"rev-vdW-DF2_zero_point_change_to_the_top_eV": -0.18, "rev-vdW-DF2_prefactor_over_the_top_at_300_°C_per_s": "9.2e+12", "log10_rate_constant_per_s": {"rev-vdW-DF2": [-1.8, 0.8, 2.7], "r²SCAN+rVV10": [-1.3, 1.3, 3.1], "optB88-vdW": [-2.5, 0.2, 2.2], "RPBE": [-2.3, 0.4, 2.4], "range": [1.2, 1.1, 0.9], "range_without_RPBE": [1.2, 1.1, 0.9]}}, "backward": {"rev-vdW-DF2_zero_point_change_to_the_top_eV": -0.04, "rev-vdW-DF2_prefactor_over_the_top_at_300_°C_per_s": "7.8e+12", "log10_rate_constant_per_s": {"rev-vdW-DF2": [0.8, 3.0, 4.5], "r²SCAN+rVV10": [-0.5, 1.9, 3.5], "optB88-vdW": [-0.1, 2.2, 3.8], "RPBE": [0.4, 2.6, 4.2], "range": [1.3, 1.1, 1.0], "range_without_RPBE": [1.3, 1.1, 1.0]}}}, "in_rev-vdW-DF2": {"apart": {"hfac*": "O to 1 Al; C to 1 Cu; C to 1 Al; O to 2 Al; F to 1 Al", "H*": "H to 1 Al and 1 Cu", "CF3C(O)CC(CF3)O*": "O to 2 Al; C to 2 Al; C to 1 Al and 1 Cu; C to 1 Cu; O to 1 Al"}, "along_the_path": {"before": {"eV_against_the_top_on_the_structures_mesh": -0.9, "parting_C3–H4_Å": 1.11, "bonded": "O to 2 Al; C to 1 Al; C to 1 Al and 1 Cu; C to 1 Cu; O to 1 Al"}, "top": {"eV_against_the_top_on_the_structures_mesh": 0.0, "parting_C3–H4_Å": 1.63, "bonded": "O to 2 Al; C to 1 Al; C to 1 Al and 1 Cu; H to 1 Al; C to 1 Cu; O to 1 Al"}, "after": {"eV_against_the_top_on_the_structures_mesh": -0.98, "parting_C3–H4_Å": 2.87, "bonded": "O to 2 Al; C to 2 Al; C to 1 Al and 1 Cu; H to 1 Al and 1 Cu; C to 1 Cu; O to 1 Al"}}, "at_the_top": {"bonds_to_the_slab_Å": {"O1–Al(s)": [1.87, 1.88], "C2–Al(s)": [2.12], "C3–Al(s)": [2.1], "C3–Cu(s)": [2.18], "H4–Al(s)": [1.77], "C5–Cu(s)": [2.3], "O6–Al(s)": [1.78]}, "own_bonds_Å": {"O1–C2": 1.5, "C2–C3": 1.49, "C3–C5": 1.39, "C5–O6": 1.35, "C5–C7": 1.52, "C7–F8": 1.35, "C7–F9": 1.35, "C7–F10": 1.36, "C2–C11": 1.52, "C11–F12": 1.34, "C11–F13": 1.36, "C11–F14": 1.37}, "bader_charge_e": -3.28, "bader_charges_e": {"O1": -1.42, "C2": -0.07, "C3": -0.5, "C5": 0.57, "O6": -1.31, "C7": 1.75, "F8": -0.63, "F9": -0.61, "F10": -0.64, "C11": 1.71, "F12": -0.62, "F13": -0.66, "F14": -0.64}, "work_function_eV": {"clean": 4.58, "with_it": 4.92}, "d_band_centre_of_the_bonded_atoms_when_clean_eV": -3.3, "largest_move_of_a_slab_atom_Å": 0.83, "wavenumbers_cm-1": "1254i 41 46 60 62 77 108 132 160 168 204 233 274 296 306 358 418 447 471 501 507 519 534 582 627 664 682 702 762 779 857 874 1008 1028 1066 1082 1108 1140 1184 1214 1382 1469", "structure_Å": "O1 0.00 0.00 -0.28; C2 -0.94 -0.08 0.89; C3 -1.36 1.34 1.00; H4 0.00 2.24 0.85; C5 -2.34 2.03 1.69; O6 -2.43 3.37 1.56; C7 -3.21 1.51 2.82; F8 -4.43 2.11 2.81; F9 -2.65 1.77 4.03; F10 -3.43 0.17 2.75; C11 -0.16 -0.61 2.08; F12 -0.91 -0.57 3.19; F13 0.25 -1.90 1.91; F14 0.97 0.12 2.34; Al(s) 0.44 -1.03 -1.78; Al(s) -0.37 1.76 -0.81; Al(s) -2.53 -1.18 0.02; Cu(s) -3.04 1.31 -0.38; Al(s) -2.55 4.13 -0.05"}}, "notes": ["Whatever has over nine atoms other than H is in a wider cell than the rest. Each energy is taken against its own cell's clean slab."], "notes_on_the_results": {"doubts": ["hfac* moves an atom of the slab by 0.81 Å, so it doesn't simply lie on the face as that was cut.", "The top moves an atom of the slab by 0.83 Å, so it doesn't simply lie on the face as that was cut."]}, "run_times": ["a search for a fragment's poses with the learned potential PET-MAD (110 atoms): 1,137 s on 16 vCPUs (AMD EPYC).", "a search for a step's saddles with the learned potential PET-MAD (110 atoms): 593 s on 16 vCPUs (AMD EPYC).", "rev-vdW-DF2 search for a saddle and its ends in our DFT code, with the learned potential PET-MAD choosing the steps (110 atoms): 1,127 s on 16 vCPUs (AMD EPYC).", "rev-vdW-DF2 relaxation of a slab in our DFT code (96 atoms): 142 s on 16 vCPUs (Intel Xeon).", "rev-vdW-DF2 single point on a slab in our DFT code, with a search for lower electronic states, 3 runs (96 to 110 atoms): 40 to 200 s each on 16 vCPUs (AMD EPYC, Intel Xeon).", "r²SCAN+rVV10 single point on a slab in our DFT code, with a search for lower electronic states, 2 runs (96 to 110 atoms): 136 to 200 s each on 16 vCPUs (Intel Xeon).", "optB88-vdW single point on a slab in our DFT code, with a search for lower electronic states, 2 runs (96 to 110 atoms): 31 to 63 s each on 16 vCPUs (AMD EPYC).", "RPBE single point on a slab in our DFT code, with a search for lower electronic states, 2 runs (96 to 110 atoms): 27 to 31 s each on 16 vCPUs (AMD EPYC).", "searches for saddles and their ends with a learned potential, and not DFT (110 atoms): 19 s on one shared H100.", "rev-vdW-DF2 force constants of an adsorbate by finite differences in our DFT code, 3 runs (110 atoms): 714 to 1,240 s each on 16 vCPUs (AMD EPYC, Intel Xeon)."]}